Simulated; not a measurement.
{"formula": "MgPt3B", "space_group": "C2", "property": "optical response and colour of a metal", "method": {"name": "r²SCAN", "program": "dft", "known_error": "In our tests on 21 metals, its reflectance near 633 nm missed the measured one by 4 percentage points in the median, but by 19 to 28 in copper, TiN and AuAl₂, and in an earlier test by 38 in VN."}, "notes": ["The spectrum is that of independent particles, without local fields or spin–orbit coupling. The free electrons' damping isn't calculated, but taken as 0.1 eV. The transitions between bands are smeared by 0.1 eV, and their lifetimes, which would smooth peaks and dips, are left out.", "A reflectance is a flat surface's at normal incidence, and the colour is that of its mirror reflection in daylight. They and ε are means over polarisations. The film is free-standing and has that mean ε, and the sunlight is AM1.5G. The sphere is far smaller than the wavelength, and a value for a range is a mean over photon energy.", "The lowest plasmon is taken as the first energy at which ε₁ rises through zero with an ε₂ under 2, or under 5 if that zero is sharp. The strongest peak of energy loss can lie far higher. Over 8 eV ε₁ often grazes zero, so the plasmon can be many eV wide, and another zero could have counted. Its energy hasn't been tested against measurement."], "caution": "The crystal's structure or ground state is in some doubt; see the notes after the results.", "values": {"unscreened_plasma_energy_of_free_electrons_eV": 2.86, "least_unscreened_plasma_energy_over_polarisations_eV": 2.46, "polarisation_of_plasmon_and_onset": "in the direction in which the crystal conducts best", "lowest_plasmon_eV": 17.16, "interband_onset_eV": null, "reflectance_percent": {"450 nm": 51, "550 nm": 53, "633 nm": 58, "650 nm": 58}, "permittivity_at_633_nm": {"ε1": -1.1, "ε2": 24}, "interband_ε2": {"0.5 eV": 78, "0.75 eV": 53, "1 eV": 36, "1.25 eV": 32, "1.5 eV": 25, "2 eV": 22, "3 eV": 14, "5 eV": 7.3}, "plasmonic_quality_−ε1/ε2_at_633_nm": 0.04, "colour_CIELAB": {"L*": 78, "a*": 2, "b*": 3, "C*": 3}, "sunlight_absorbed_by_an_opaque_piece_percent": 42, "daylight_through_a_10_nm_film_percent": 23, "width_of_hyperbolic_range_eV": 0.0, "absorption_of_a_small_sphere_in_water_um2_per_um3": {"400 to 700 nm": 15, "700 to 1350 nm": 4.7}, "mean_interband_ε2_from_800_to_2500_nm": 42}, "structure": {"cell": {"a": 7.861, "b": 7.867, "c": 4.617, "beta": 100.4}, "sites": [["Mg", "2a", 0, 0, 0], ["Mg", "2a", 0, 0.4256, 0], ["Pt", "2b", 0, 0.2542, 0.5], ["Pt", "2b", 0, 0.6206, 0.5], ["Pt", "4c", 0.1858, 0.9347, 0.554], ["Pt", "4c", 0.2091, 0.7068, 0.0532], ["B", "4c", 0.2307, 0.1746, 0.3603]], "relaxed_in": "r²SCAN", "starting_structure": "a calculated one from the Alexandria database"}, "ground_state": {"method": "r²SCAN", "program": "dft", "energy_above_hull_meV_per_atom": 29, "magnetic_order": "none"}, "notes_on_the_results": {"notes": ["The free electrons' plasma energy is 2.86 eV (3.5 at 5° from c, 2.5 nearly perpendicular to the bc plane and 2.5 along b). The plasmon is given for light polarised in the direction in which the crystal conducts best. That polarisation's ε₁ first rises through zero at 5.88 eV, but with an ε₂ of 4.9 that is too damped to count as a plasmon. With such a loss a zero counts only if its width is under a fifth of its energy, and this one's width is 4.99 eV. The lowest zero that is sharp, or has little loss, is the plasmon at 17.16 eV.", "For light polarised in the direction in which the crystal conducts best, the ε₂ of the transitions between bands is already over 1 at 0.3 eV, the lowest energy that is looked at, so no onset is given. A clear window, in which it stays under 1 just above the plasmon, is looked for only where the plasmon lies under 5 eV.", "At 633 nm, by axis, ε is −5.8 + 21i at 37° from c, −0.86 + 25i along b and 3.5 + 24i at 27° from a. Depending on the polarisation, the reflectance runs from 55 to 60%, a contrast of 5 points.", "The absorption of a small sphere of it in water has no strong, clear peak between 0.5 and 5 eV, but rises to 62 μm² per μm³ by 5 eV. The sphere's plasmon needs ε₁ near −3.5 and a small ε₂.", "From 0.3 eV, the lowest energy that is looked at, to 2.92 eV, ε₁ is negative for one polarisation and positive for another, and that is the widest of several such stretches. But to count as hyperbolic it has to be larger in size than ε₂ in both, and no such range is 0.05 eV wide. Within that stretch it comes nearest at 0.50 eV, where ε is −32 + 95i at 27° from c and 26 + 75i along b.", "The remaining notes are on the crystal's structure and ground state.", "Another structure of this formula, one from OQMD in space group R-3m, lies 5 meV per atom below the crystal."]}, "run_times": {"this_property": ["r²SCAN single point with independent-particle optics (10 atoms, 490 k-points, 245-point k-mesh for the optics, 143 bands, k·p interpolation between the k-points): 54 s on 16 vCPUs (AMD EPYC)."]}}